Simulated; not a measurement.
{"formula": "Sc3Rh4Bi", "space_group": "R-3m", "property": "plasma frequency and Fermi velocity", "method": {"name": "r²SCAN", "program": "The DFT code and BoltzTraP2 26.3.1", "known_error": "In our tests on 28 metals, its plasma frequencies missed the measured ones by 13% in the median and were mostly too high, most of all in the magnets Fe and FeSn, at 1.7 and 2.6 times the measured."}, "notes": ["BoltzTraP2 interpolated the bands from 169 irreducible k-points. The sums over the Fermi surface are at 300 K, without spin–orbit coupling. The plasma frequency is Drude's, unscreened. All electrons are taken to have one mean free path λ, which isn't calculated. Correlations that make electrons heavier are left out."], "values": {"plasma_frequency_eV": 2.83, "rms_fermi_velocity_1e5_m_per_s": 3.44, "resistivity_times_mean_free_path_1e-16_ohm_m2": 23.8, "lowest_plasma_frequency_eV": 2.76, "highest_plasma_frequency_eV": 2.95, "resistivity_times_mean_free_path_along_best_axis_1e-16_ohm_m2": 20.5, "resistivity_times_mean_free_path_along_worst_axis_1e-16_ohm_m2": 25.8}, "structure": {"cell": {"a": 4.535, "c": 23.052}, "sites": [["Sc", "3a", 0, 0, 0], ["Sc", "6c", 0, 0, 0.2497], ["Rh", "6c", 0, 0, 0.1143], ["Rh", "6c", 0, 0, 0.3714], ["Bi", "3b", 0, 0, 0.5]], "relaxed_in": "r²SCAN", "starting_structure": "a calculated one from the Alexandria database"}, "ground_state": {"method": "r²SCAN", "program": "dft", "energy_above_hull_meV_per_atom": 41, "magnetic_order": "none"}, "notes_on_the_results": {"notes": ["The plasma frequency is 2.76 eV in the ab plane and 2.95 along c, with a root mean square of 2.83. On their own k-mesh, these sums have 0.44 states per eV and atom at the Fermi level.", "The resistivity times λ is 25.8 × 10⁻¹⁶ Ω m² in the ab plane and 20.5 along c, with a harmonic mean of 23.8."]}, "run_times": {"this_property": ["r²SCAN single point with band energies (8 atoms, 392 k-points, bands at 58 k-points): 14 s on 4 vCPUs (AMD EPYC).", "r²SCAN single point with band energies, 2 runs (8 atoms, 392 k-points): 8 s (bands at 169 k-points) and 13 s (bands at 320 k-points) on 16 vCPUs (AMD EPYC).", "BoltzTraP2, band interpolation and Boltzmann transport, 2 runs (8 atoms, 4 bands): 4 s (58 irreducible k-points) and 4 s (169 irreducible k-points) on 4 vCPUs (AMD EPYC).", "Together these used 7.1 vCPU-minutes."]}}